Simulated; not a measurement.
{"formula": "C5H9Br4FeN2", "space_group": "P2_1", "property": "magnetic ground state among collinear orders", "method": {"name": "r²SCAN+rVV10", "program": "dft", "known_error": "On insulators without a U in our tests, it told rightly whether a magnet has a net moment or is an antiferromagnet in 124 of 135, missed measured ordered moments by 0.4 μB on average, and gave an order to 9 of 22 that really have none. Its competing phases and elements may have used any of our builds. Put on one zero, their energies agreed within 0.13 meV per atom in nine of ten, but about one magnetic run in fifty ended in another state."}, "notes": ["The moments are spins alone, and a site's is that within a sphere whose radius is about 0.4 of its atom's shortest bond.", "A label such as Br1 counts that element's sites, in the structure's order.", "Without a U, the gap in r²SCAN+rVV10 of a compound with moments on an open d shell can be several times too narrow."], "caution": "Some of these results are doubtful; see the notes after them.", "structure": {"cell": {"a": 6.685, "b": 14.053, "c": 6.478, "beta": 90.02}, "sites": [["N", "2a", 0.1226, 0, 0.4085], ["N", "2a", 0.0865, 0.6, 0.4586], ["H", "2a", 0.0289, 0.4751, 0.8778], ["H", "2a", 0.1735, 0.7381, 0.3857], ["H", "2a", 0.1766, 0.059, 0.7101], ["H", "2a", 0.0958, 0.6675, 0.1728], ["H", "2a", 0.3233, 0.8979, 0.5169], ["H", "2a", 0.2743, 0.8955, 0.2459], ["H", "2a", 0.2958, 0.6058, 0.7101], ["H", "2a", 0.3332, 0.6465, 0.2886], ["H", "2a", 0.4294, 0.9854, 0.3509], ["Fe", "2a", 0.2396, 0.3068, 0.2306], ["C", "2a", 0.0276, 0.5128, 0.7332], ["C", "2a", 0.0844, 0.0535, 0.574], ["C", "2a", 0.1594, 0.5757, 0.6499], ["C", "2a", 0.1788, 0.6673, 0.3171], ["C", "2a", 0.2992, 0.9408, 0.3795], ["Br", "2a", 0.1021, 0.8186, 0.8505], ["Br", "2a", 0.2788, 0.2943, 0.5873], ["Br", "2a", 0.3992, 0.4463, 0.1186], ["Br", "2a", 0.369, 0.168, 0.0786]], "relaxed_in": "r²SCAN+rVV10", "starting_structure": "one from the Crystallography Open Database, whose cell is measured, but whose atoms' places may be assumed or poorly refined"}, "values": {"magnetic_order": "antiferromagnetic", "kind_of_order_is_decided_in_this_method": true, "net_moment_μB_per_formula_unit": 0.0, "site_moments_μB": {"Fe": [3.77, -3.77], "Br1": [0.15, -0.15], "Br2": [0.16, -0.16], "Br3": [0.15, -0.15], "Br4": [0.14, -0.14]}, "list_of_orders": [{"order": "spins opposed in none of the Fe–Fe pairs at 6.47 Å, all at 6.68 Å and none at 8.30 Å", "energy_meV_per_magnetic_atom": -7.7}, {"order": "spins opposed in all of the Fe–Fe pairs at 6.47 Å, all at 6.68 Å and none at 8.30 Å", "energy_meV_per_magnetic_atom": -7.2}, {"order": "the ground state's order (spins opposed in none of the Fe–Fe pairs at 6.47 Å, none at 6.68 Å and all at 8.30 Å)", "energy_meV_per_magnetic_atom": -7.1}, {"order": "spins opposed in all of the Fe–Fe pairs at 6.47 Å, none at 6.68 Å and all at 8.30 Å", "energy_meV_per_magnetic_atom": -6.6}, {"order": "parallel spins", "energy_meV_per_magnetic_atom": 0}]}, "ground_state": {"method": "r²SCAN+rVV10", "program": "dft", "energy_above_hull_meV_per_atom": 167}, "notes_on_the_results": {"notes": ["By their coarse meshes of k-points, the list's energies can be several meV off.", "With no atom moved, an order that alternates from cell to cell lies 0.6 meV per Fe lower than the order that the search found.", "The crystal's relaxation moved far from the starting structure.", "Its volume ends 7% smaller than in the measured structure from which it began. The calculation leaves out thermal and zero-point expansion.", "Spins are parallel out to 6.68 Å, and opposed in all of the Fe–Fe pairs at 8.28 Å and in all at 8.39 Å. The spins form alternating (010) layers, 7.0 Å apart. With its spins parallel, the net moment is 5.00 μB per formula unit, which counts the spin outside the spheres too.", "No state is clearly lower than this one, of those found from 13 collinear starts. The list's distances and energies, per Fe, are from rougher runs with fewer k-points, on the structure relaxed from parallel spins. With the two compared states relaxed and with the full k-points, this state lies 7.4 meV per Fe below parallel spins. The list leaves out further states, from −4.1 up."]}}